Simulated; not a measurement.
{"formula": "Y3AuSn3", "space_group": "C2/m", "property": "electric field gradients and quadrupole couplings", "method": {"name": "r²SCAN", "program": "dft", "known_error": "These runs use's own PAW data, which differ from the ground state's."}, "notes": ["The gradients are for atoms at rest. Vzz is the tensor's principal value of largest size. A coupling is the size of eQVzz/h, for the isotope's tabulated quadrupole moment Q (Stone, IAEA, INDC(NDS)-0833, 2021). A site's number counts its element's sites in the structure's order.", "Spin–orbit coupling is left out, which can move the gradients at and beside Au and Sn. In our tests it moved some heavy elements' by next to nothing, and Bi's in Bi₂Se₃ by over half."], "values": {"sites": {"Y1": {"Vzz_1e21_V_per_m2": 3.0, "asymmetry": 0.04}, "Y2": {"Vzz_1e21_V_per_m2": 0.65, "asymmetry": 0.29}, "Y3": {"Vzz_1e21_V_per_m2": -1.64, "asymmetry": 0.13}, "Au": {"Vzz_1e21_V_per_m2": 7.34, "asymmetry": 0.41, "Vzz_axis": "along c", "isotope": "197Au", "quadrupole_coupling_size_MHz": 97.1, "highest_NQR_line_MHz": 49.9}, "Sn1": {"Vzz_1e21_V_per_m2": 15.5, "asymmetry": 0.29}, "Sn2": {"Vzz_1e21_V_per_m2": -13.9, "asymmetry": 0.4}, "Sn3": {"Vzz_1e21_V_per_m2": -13.4, "asymmetry": 0.44}}}, "structure": {"cell": {"a": 11.285, "b": 4.503, "c": 14.991, "beta": 109.15}, "sites": [["Y", "4i", 0.0215, 0, 0.3778], ["Y", "4i", 0.1008, 0, 0.9249], ["Y", "4i", 0.2319, 0, 0.2294], ["Au", "4i", 0.2705, 0, 0.6202], ["Sn", "4i", 0.36, 0, 0.4584], ["Sn", "4i", 0.3725, 0, 0.9238], ["Sn", "4i", 0.4919, 0, 0.772]], "relaxed_in": "r²SCAN", "starting_structure": "a calculated one from the Alexandria database"}, "ground_state": {"method": "r²SCAN", "program": "dft", "energy_above_hull_meV_per_atom": 66, "magnetic_order": "none"}, "notes_on_the_results": {"notes": ["By Löwdin's projections in the DFT code, Au's d orbitals hold 9.59 electrons, and dxy + dx²−y² − (dxz + dyz)/2 − dz² is −0.02, with z along the axis of Vzz. These counts move charge from anions to cations, so they compare only between sites with like neighbours, and to about 0.03 electron. A positive imbalance makes Vzz more positive, but uneven p orbitals, which aren't counted, often outweigh it.", "The gradient at Au is less sure than the known error says. Those of linear gold(I) were 11 to 38% too small, and those of square-planar gold(III) up to 1.9 mm/s off, most of all where the measured one is near zero.", "At Y1, Y2, Y3, Sn1, Sn2 and Sn3, a coarser mesh of k-points may change the gradient by up to a quarter, or by 0.04 × 10²¹ V/m² where it is small."]}, "run_times": {"this_property": ["r²SCAN single point with electric field gradients (14 atoms, 576 k-points): 66 s on 16 vCPUs (Intel Xeon).", "r²SCAN single point with electric field gradients on a coarser k-mesh as a check (14 atoms, 288 k-points): 3.6 min on 4 vCPUs (Intel Xeon).", "r²SCAN single point (14 atoms, 288 k-points): 47 s on 16 vCPUs (Intel Xeon).", "Together these used 45 vCPU-minutes."]}}